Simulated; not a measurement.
{"material": "amorphous Al₂Si₂O₇ on GaN", "family": "amorphous insulators on GaN and silicon carbide", "design": {"channel": "GaN", "host": "Si", "guest": "Al", "share": 0.5, "nitrogen": 0}, "what": "band alignment of amorphous Al₂Si₂O₇ on GaN(0001)", "method": "The line-up is the mean of 10 stacks in r²SCAN, and the insulator's edges are the median of 6 vibrating cells in dielectric-dependent PBE0. All were quenched with the learned potential PET-MAD. The channel's edges are HSE06's, with spin–orbit coupling. The code is our DFT code, but for the channel's lattice and spin–orbit shift and the permittivity, which are VASP's. The interfaces are abrupt, with no interlayer. A stack has a gap if r²SCAN gives it over 0.3 eV at its one k-point. The others are averaged in, and the barriers are unsound if they are the majority. The optical permittivity is from r²SCAN in VASP.", "check_against_measurements": {"summary": "Barriers for holes were compared with 18 photoemission values from three groups, mostly of simple oxides on GaN. A change of insulator within one group's values was 0.63 eV off, against 1.03 eV for predicting no change, but among the metal oxides alone it was hardly better than predicting no change. Barriers for electrons failed the same check (1.6 eV off, no better than no change), and oxynitrides, the interface's own dipole and the other properties are unchecked.", "properties": {"barrier for holes": {"bar": "missed, with an error in a change of 0.63 eV, where 0.5 was allowed and predicting no change gives 1.03", "least_change_taken_as_resolved": "0.65 eV"}}, "failed": {"barrier for electrons": "an error in a change of 1.63 eV, against a bar of 0.50 and 1.60 for predicting no change"}}, "known_limit": "Against 12 measured cases on GaN and SiC, ten of this method's conduction edges were within about 0.8 eV, as often high as low. MgO's was about 3 eV too low, and that of an oxide of Al and Ti 1.5 eV too high. So a change in the barrier for electrons between insulators was no better than predicting none.", "caveats": ["By our own rule, a cell is partly crystallised if its cations' strongest Bragg peak is over half a perfect crystal's. Glassy ones have 0.15 to 0.4 of it, and some lie between.", "The hybrid's gaps of these glasses can miss those of real films by about 2 eV either way. Silica's is 9.9 eV against a measured 8.9 (Afanas'ev and Stesmans, 2000), and MgO's barriers on GaN are 2.3 eV for holes and 0.1 for electrons, against a measured 1.2 and 2.8 (Supardan and colleagues, 2019)."], "against_photoemission": "This very pair wasn't compared. In the check's Al₂O₃ on GaN, the insulator's conduction edge over the channel's valence edge is 0.13 eV above the median of 3 series of measurements (whose values span 0.8 eV), and the barrier for holes is within 0.1 eV of the median of 2 series of measurements (whose values span 0.8 eV). In the check's Al₀.₆₄Ti₀.₃₆O₁.₆₈ on GaN, the insulator's conduction edge over the channel's valence edge is 1.55 eV above one group's measured value, and the barrier for holes is 0.66 eV above one group's measured value. In the check's SiO₂ on GaN, the barrier for holes is within 0.1 eV of the median of 2 series of measurements (whose values span 1.2 eV). This design may miss by another amount.", "percent_of_stacks_with_a_gap": 100.0, "channel_gap_ev": 3.154, "values": {"electron_barrier_ev": 3.718, "hole_barrier_ev": 1.683, "insulator_gap_ev": 8.555, "density_g_cm3": 2.375, "optical_permittivity": 2.264}, "standard_errors_of_sampling": {"electron_barrier_ev": 0.2, "hole_barrier_ev": 0.204, "insulator_gap_ev": 0.087, "density_g_cm3": 0.045, "optical_permittivity": 0.028}, "partly_crystallised_but_counted_with_the_rest": {"stacks": "0 of 10", "cells_of_the_glass": "0 of 6"}, "definitions": "The barrier for holes is the channel's valence edge less the insulator's, and that for electrons is the insulator's conduction edge less the channel's. By our own rule, the glass's valence edge passes over one filled level for every 20 anions, which in oxides usually puts it 0.2 to 0.7 eV under the highest, and with nitrogen can put it further. Its conduction edge passes over up to as many empty levels that are spread over fewer than ten atoms.", "run_times": ["r²SCAN and HSE06 on the channel's crystal in our DFT code (4 atoms): 11 s on 16 vCPUs (Intel Xeon).", "melt, quench and vibrations of the glass with PET-MAD, 6 runs (121 atoms): 1,973 to 2,787 s each on 4 vCPUs (AMD EPYC).", "r²SCAN relaxation of the glass in our DFT code, 6 runs (121 atoms): 88 to 274 s each on 16 vCPUs (AMD EPYC).", "levels of the glass in our DFT code, once with HSE06 and twice with dielectric-dependent PBE0, 6 runs (121 atoms): 221 to 248 s each on 16 vCPUs (AMD EPYC).", "melt and quench of the insulator on the channel with PET-MAD, 10 runs (298 atoms): 696 to 2,101 s each on 16 vCPUs (AMD EPYC, Intel Xeon).", "r²SCAN relaxation of the stack in our DFT code, 10 runs (388 atoms): 343 to 604 s each on 16 vCPUs (AMD EPYC, Intel Xeon)."]}